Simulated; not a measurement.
{"fragment": "Al(acac)Cl", "formula": "AlC5H7O2Cl", "abbreviations": {"acac": "acetylacetonate, C5H7O2"}, "face": "Ni₂Al₃(10-11)", "about": "Part of a network of reactions for the thermal atomic layer deposition of Ni2Al3 on itself. The slab was cut from the crystal at rev-vdW-DF2's lattice (a = 4.023, c = 4.895 Å), and is 8.5 Å thick, with its lowest 56% of atoms held and Al outermost. In rev-vdW-DF2 it had the lowest surface energy of 27 endings of 9 low-index faces that aren't polar, each in its smallest cell, at chemical potentials midway between those of the film's equilibria with its two neighbouring solids. In rev-vdW-DF2's tests of this slab with Cl, CO and an adatom, a finer k-mesh than the energies' moved an energy of adsorption by up to 0.01 eV (0.9%), a wider cell (where the site was the same) by 0.01 eV (0.9%), and more held layers by 0.04 eV (2.9%), where the percentages are of those energies' mean size.", "method": "Plane-wave PAW DFT. rev-vdW-DF2 made the structures and vibrations, from starts that learned potentials proposed, and r²SCAN+rVV10, optB88-vdW and RPBE are single points on those structures. optB88-vdW is close kin to rev-vdW-DF2, so their agreement shows little, and RPBE has no dispersion, so it binds large fragments too weakly. A star marks what is adsorbed. Each fragment is alone in its cell on a clean face, where a film that grows is crowded and rough. Energies are electronic, with no zero-point energy unless they say so. The slab is Al60Ni30, with its lowest 50 atoms held, in a cell of 1.21 nm² by 25 Å, with a dipole correction. Its k-mesh is 2×2 shifted for structures and 3×3 for energies, which are extrapolated from a Gaussian smearing of 0.2 eV. Each energy had a search for lower electronic states. rev-vdW-DF2's also tested for a magnet, and the other methods have spin only where it found one. Free molecules and solids were relaxed in rev-vdW-DF2 too, in cells and meshes of their own, and each method has one cutoff for them and the slab. Atoms count as bonded within 1.22 times the sum of their covalent radii plus 0.1 Å, and hollows of different stacking aren't told apart. Wavenumbers are with the slab held still, so by the reduced mass the stretch of a bond to one of its atoms is too low, by up to about half where that atom is much the lighter.", "search": "The learned potential PET-MAD relaxed 112 starts, which were made by docking it at random sites. It then tried 96 changes to the lowest. Another learned potential relaxed 144 more starts. DFT relaxed 5 of the proposed structures.", "known_errors": ["Against 9 binding energies of H, O and small molecules on Ru, Rh and Ir, derived from measurements, the mean absolute error was 0.33 eV (29% of the mean size) in rev-vdW-DF2, 0.49 (43%) in r²SCAN+rVV10, 0.33 (29%) in optB88-vdW and 0.29 (25%) in RPBE. In rev-vdW-DF2, all of them were too strong. RPBE's error is mostly that of NH₃ and two alkanes, which it binds too weakly or not at all. In rev-vdW-DF2, 7 differences between them of over 0.2 eV (0.61 on average) were 25% off, and 100% had the right sign. So rev-vdW-DF2 missed our pass mark (0.2 eV and 25%, with differences under 50% off and 85% right in sign). Trends between faces are barely tested. No measured case had a halogen, a precursor or a large ligand, or was on Mo or a compound.", "In all 26 whole reactions that were checked against tabulated enthalpies (of metal halides, carbonyls and RuO₄), all four methods put the way from the gaseous precursor to the film too far uphill, by a mean 1.6 to 1.9 eV a molecule (47% to 57% of the mean size). Their spread doesn't show this error, and how it's shared among the steps is unknown.", "A random 75 early fragments were searched again, about three times as hard and from another seed. In rev-vdW-DF2 that found a state over 0.1 eV lower (3% of a mean formation energy) in 6 of them, by at most 0.8 eV. The larger ones among them had had about 50 to 65 starts on PET-MAD, where later ones have 112."], "first_starts_that_became_something_else_on_PET-MAD": {"Al(acac)* + Cl*": 15, "Al(cyclo[C(CH3)(O)C(CH3)(O)CH])Cl*": 2, "AlO(CH3CCHC(CH3)O)Cl*": 1}, "formation_energy_eV": {"reaction": "Al(solid) + 5 CH4(g) + 2 H2O(g) + HCl(g) → Al(acac)Cl* + 9 H2(g)", "rev-vdW-DF2": 0.06, "r²SCAN+rVV10": 0.51, "optB88-vdW": -0.45, "RPBE": 2.55, "range": "3.00 eV, 336% of their mean size (0.96 eV without RPBE)", "signs": "differ"}, "in_rev-vdW-DF2": {"bonded": "Al to 2 Al; C to 1 Al; O to 1 Al (×2)", "bonds_to_the_slab_Å": {"Al1–Al(s)": [2.68, 2.8], "C6–Al(s)": [2.14], "O7–Al(s)": [1.87], "O15–Al(s)": [1.9]}, "own_bonds_Å": {"C2–C6": 1.52, "Al1–O7": 1.85, "C6–O7": 1.5, "C6–C8": 1.48, "C8–C10": 1.35, "C10–C11": 1.49, "Al1–O15": 1.9, "C10–O15": 1.42, "Al1–Cl16": 2.13}, "bader_charge_e": -1.82, "bader_charges_e": {"Al1": 1.55, "C2": 0.03, "C6": -0.12, "O7": -1.43, "C8": -0.04, "C10": 0.35, "C11": 0.04, "O15": -1.44, "Cl16": -0.82}, "work_function_eV": {"clean": 3.87, "with_it": 4.21}, "largest_move_of_a_slab_atom_Å": 0.45, "poses_and_their_eV_above_it_on_the_structures_mesh": [["Al to 2 Al; C to 1 Al; O to 1 Al (×2)", 0.0], ["C to 1 Al (×2); O to 1 Al (×2)", 0.05], ["Al to 3 Al; C to 1 Al; O to 1 Al (×2)", 0.15], ["Al to 4 Al and 1 Ni; C to 1 Al; O to 1 Al (×2)", 0.25]], "structure_Å": "Al1 0.00 0.00 2.29; C2 2.61 -2.77 3.07; H3 3.54 -2.44 2.58; H4 2.46 -2.16 3.98; H5 2.74 -3.82 3.37; C6 1.42 -2.64 2.12; O7 1.31 -1.19 1.76; C8 0.16 -3.09 2.77; H9 0.26 -3.98 3.39; C10 -1.06 -2.52 2.74; C11 -2.24 -2.93 3.54; H12 -2.04 -3.86 4.08; H13 -3.13 -3.08 2.90; H14 -2.49 -2.14 4.27; O15 -1.30 -1.35 1.96; Cl16 -0.06 0.39 4.39; Al(s) 0.33 1.70 0.24; Al(s) 1.28 -0.80 -0.07; Al(s) 1.70 -3.64 0.26; Al(s) -1.67 -1.72 0.14"}, "run_times": ["a search for a fragment's poses with the learned potential PET-MAD (106 atoms): 927 s on 16 vCPUs (Intel Xeon).", "relaxations with a learned potential, and not DFT (106 atoms): 27 s on one shared H100.", "rev-vdW-DF2 relaxation of a slab, 6 runs (90 to 106 atoms): 31 to 253 s each on 16 vCPUs (AMD EPYC, Intel Xeon).", "rev-vdW-DF2 single point on a slab, with a search for lower electronic states, 4 runs (90 to 106 atoms): 43 to 763 s each on 16 vCPUs (Intel Xeon).", "r²SCAN+rVV10 single point on a slab, with a search for lower electronic states, 2 runs (90 to 106 atoms): 135 to 167 s each on 16 vCPUs (AMD EPYC).", "optB88-vdW single point on a slab, with a search for lower electronic states, 2 runs (90 to 106 atoms): 32 to 115 s each on 16 vCPUs (AMD EPYC, Intel Xeon).", "RPBE single point on a slab, with a search for lower electronic states, 2 runs (90 to 106 atoms): 42 to 106 s each on 16 vCPUs (AMD EPYC, Intel Xeon).", "rev-vdW-DF2 force constants of an adsorbate by finite differences in the DFT code, 3 runs (106 atoms): 743 to 867 s each on 16 vCPUs (AMD EPYC, Intel Xeon)."]}